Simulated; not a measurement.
{"formula": "Cd4Te2SeS", "space_group": "I-42m", "property": "phonon spectrum", "method": {"name": "harmonic phonons by finite displacements in r²SCAN+rVV10", "program": "The DFT code for the forces and phonopy 4.13 for the interpolation, with our own scripts for the force constants and sums", "known_error": "In our tests of r²SCAN on insulators without moments, the highest optical frequency at Γ, without any longitudinal shift, was typically 1.3% from the measured one (91 crystals) and the entropy at 298 K 1.2% (62), with nine in ten within about 6 and 4%, but one soft polar mode was 30% too low."}, "notes": ["The force constants are from frozen waves at 4 distinct wavevectors, on a superlattice that is at least 12 Å across.", "The LO–TO splitting is from Born charges and ε∞ found by perturbation theory with r²SCAN.", "The optical frequencies at Γ are without the shift of the longitudinal modes.", "The sums over the modes are given whether or not the crystal survives to each temperature, and leave out anharmonicity and thermal expansion.", "An instability between the calculated wavevectors could be missed, as could a weak one to a uniform strain.", "The Debye temperature is that of a Debye spectrum with the same mean frequency, and can lie far from the usual one, which rests on the sound waves.", "The dispersion's lines are in the reciprocal axes of the conventional cell, and run from Γ up to the wave that doubles the primitive cell. A point with * is interpolated, which is least sure for the lowest branches, and can make a real mode imaginary. At ζ = 0 the longitudinal modes have their shift for that direction.", "Wavevectors q are in the reciprocal axes of the conventional cell.", "The values leave out spin–orbit coupling.", "The remaining notes are on the crystal's structure and ground state.", "Without spin–orbit coupling, a narrow gap in r²SCAN+rVV10 of a compound of Sb, Te, Hg or Tl can be too wide as well as too narrow.", "With spin–orbit coupling a gap in r²SCAN+rVV10 is usually too narrow, so it needn't be nearer the real one than the gap without."], "structure": {"cell": {"a": 6.262, "c": 12.422}, "sites": [["Cd", "8i", 0.2426, 0.2426, 0.3871], ["Te", "4d", 0, 0.5, 0.25], ["Se", "2a", 0, 0, 0], ["S", "2b", 0, 0, 0.5]], "relaxed_in": "r²SCAN+rVV10", "starting_structure": "a calculated one from the Alexandria database"}, "values": {"has_imaginary_modes": false, "highest_frequency_cm-1": 270, "optical_frequencies_at_gamma_cm-1": [37, 37, 48, 48, 55, 57, 124, 125, 136, 146, 146, 146, 149, 149, 157, 163, 171, 171, 251, 254, 254], "highest_longitudinal_frequency_at_gamma_cm-1": 270, "frequencies_at_zone_boundary_cm-1": {"q = (1/2, 1/2, 0)": [28, 28, 31, 32, 32, 39, 48, 56, 103, 106, 114, 122, 149, 150, 151, 154, 155, 160, 168, 169, 172, 252, 252, 259], "q = (0, 0, 1)": [29, 29, 36, 37, 37, 38, 43, 43, 76, 92, 136, 137, 150, 150, 150, 150, 156, 167, 167, 169, 175, 252, 252, 264], "q = (1/2, 0, 1/2)": [33, 35, 41, 41, 45, 47, 54, 56, 89, 92, 116, 120, 147, 148, 154, 155, 157, 158, 167, 169, 181, 253, 256, 264]}, "dispersion_cm-1": {"(ζ, 0, 0)": {"ζ = 0": [0, 0, 0, 37, 37, 48, 48, 55, 57, 124, 125, 136, 146, 146, 146, 149, 157, 161, 163, 171, 182, 251, 254, 270], "ζ = 1/4*": [20, 26, 40, 41, 43, 44, 49, 54, 56, 118, 120, 131, 144, 150, 150, 152, 156, 161, 163, 171, 182, 251, 255, 268], "ζ = 1/2*": [33, 36, 37, 39, 45, 53, 53, 56, 83, 100, 109, 127, 143, 152, 154, 155, 155, 160, 166, 170, 180, 253, 256, 264], "ζ = 3/4*": [34, 34, 37, 39, 43, 46, 46, 49, 81, 97, 118, 132, 147, 152, 152, 156, 157, 159, 168, 172, 176, 254, 257, 259], "ζ = 1": [29, 29, 36, 37, 37, 38, 43, 43, 76, 92, 136, 137, 150, 150, 150, 150, 156, 167, 167, 169, 175, 252, 252, 264]}, "(ζ, ζ, 0)": {"ζ = 0": [0, 0, 0, 37, 37, 48, 48, 55, 57, 124, 125, 136, 146, 146, 146, 149, 157, 161, 163, 171, 182, 251, 254, 270], "ζ = 1/8*": [14, 19, 31, 38, 42, 45, 47, 54, 56, 122, 122, 133, 145, 147, 149, 150, 156, 159, 165, 171, 181, 251, 254, 269], "ζ = 1/4*": [24, 36, 37, 40, 41, 48, 50, 53, 62, 116, 120, 127, 146, 149, 150, 153, 154, 159, 167, 171, 178, 251, 254, 266], "ζ = 3/8*": [29, 31, 34, 36, 40, 42, 46, 54, 85, 114, 118, 121, 150, 150, 150, 152, 155, 160, 168, 170, 174, 252, 253, 262], "ζ = 1/2": [28, 28, 31, 32, 32, 39, 48, 56, 103, 106, 114, 122, 149, 150, 151, 154, 155, 160, 168, 169, 172, 252, 252, 259]}, "(0, 0, ζ)": {"ζ = 0": [0, 0, 0, 37, 37, 48, 48, 55, 57, 124, 125, 136, 146, 146, 149, 149, 155, 157, 171, 171, 178, 254, 254, 265], "ζ = 1/4*": [11, 11, 22, 38, 38, 47, 47, 52, 55, 126, 126, 131, 146, 146, 150, 150, 157, 158, 171, 171, 177, 254, 254, 265], "ζ = 1/2*": [20, 20, 39, 39, 43, 45, 45, 46, 49, 117, 131, 132, 148, 148, 150, 150, 156, 164, 170, 170, 177, 253, 253, 264], "ζ = 3/4*": [27, 27, 38, 38, 39, 41, 44, 44, 64, 103, 135, 135, 149, 149, 150, 150, 156, 167, 168, 168, 176, 252, 252, 264], "ζ = 1": [29, 29, 36, 37, 37, 38, 43, 43, 76, 92, 136, 137, 150, 150, 150, 150, 156, 167, 167, 169, 175, 252, 252, 264]}}, "density_of_states": {"bin_width_cm-1": 20, "percent_of_modes": [1, 16, 18, 1, 2, 8, 4, 25, 12, 1, 0, 0, 9, 3]}, "mean_frequency_cm-1": 123, "mean_frequency_by_element_cm-1": {"Cd": 96, "Te": 111, "Se": 141, "S": 236}, "debye_temperature_of_the_mean_frequency_K": 236, "widest_gap_cm-1": 69, "branch_groups": [{"branches": 12, "range_cm-1": [0, 137], "kinetic_energy_percent": {"Cd": 70, "Te": 21}}, {"branches": 9, "range_cm-1": [143, 182], "kinetic_energy_percent": {"Te": 38, "Cd": 37, "Se": 25}}, {"branches": 3, "range_cm-1": [251, 270], "kinetic_energy_percent": {"S": 89, "Cd": 10}}], "zero_point_energy_meV_per_atom": 22.9, "vibrational_free_energy_meV_per_atom": {"50 K": 21, "100 K": 13, "200 K": -15, "298 K": -55, "600 K": -222, "1000 K": -504}, "vibrational_entropy_J_per_K_mol_atoms": {"50 K": 9.2, "100 K": 19.8, "200 K": 34.5, "298 K": 43.9, "600 K": 61.0, "1000 K": 73.6}, "isochoric_heat_capacity_J_per_K_mol_atoms": {"50 K": 11.6, "100 K": 18.7, "200 K": 23.0, "298 K": 24.0, "600 K": 24.7, "1000 K": 24.9}, "isochoric_specific_heat_at_298_K_J_per_g_K": 0.235, "mean_on_site_force_constant_N_per_m": {"Cd": 83, "Te": 115, "Se": 105, "S": 112}, "rms_displacement_along_one_axis_at_298_K_Å": {"Cd": 0.151, "Te": 0.131, "Se": 0.13, "S": 0.128}, "rms_displacement_along_one_axis_at_0_K_Å": {"Cd": 0.048, "Te": 0.043, "Se": 0.047, "S": 0.055}, "rms_displacement_by_axis_at_298_K_Å": {"Cd": {"c": 0.15, "perpendicular to c": 0.151}, "Te": {"c": 0.127, "perpendicular to c": 0.134}, "Se": {"c": 0.138, "perpendicular to c": 0.126}, "S": {"c": 0.13, "perpendicular to c": 0.126}}}, "ground_state": {"method": "r²SCAN+rVV10", "program": "dft", "energy_above_hull_meV_per_atom": 26, "magnetic_order": "none"}, "notes_on_the_results": {"notes": ["The zone's boundary is listed only where a wave doubles the cell. The softest mode there has 54% of its kinetic energy on Cd and 42% on Te."]}, "run_times": {"this_property": ["r²SCAN+rVV10 single point (8 atoms, 256 k-points): 32 s on 4 vCPUs (AMD EPYC).", "r²SCAN+rVV10 single point, 34 runs: from 19 s (8 atoms, 256 k-points) to 70 s (16 atoms, 128 k-points) on 16 vCPUs (AMD EPYC), summing to 22 min.", "r²SCAN DFPT permittivity and Born charges with their ground state (8 atoms, 5×5×5 k-mesh, 9×9×9 k-mesh for the density and further k-points of its own for the field's response): 2.9 min on 4 vCPUs (Intel Xeon 6975P-C).", "phonopy, phonon spectrum and thermal properties from given force constants (8 atoms): 2 s on 4 vCPUs (AMD EPYC).", "phonopy, phonon density of states from given force constants (8 atoms): 2 s on 4 vCPUs (AMD EPYC).", "phonopy, phonon dispersion from given force constants (8 atoms): 2 s on 4 vCPUs (AMD EPYC).", "Together these used 6.1 vCPU-hours."]}}